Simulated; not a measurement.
{"formula": "Li2VO(P2O7)", "space_group": "P2_1/c", "property": "altermagnetism and spin splitting", "method": {"name": "r²SCAN+U (U = 1 eV on V)", "program": "dft", "known_error": "Its classing of a given order agreed with a second analysis for all 137 antiferromagnets in our tests, so it is as sure as the calculated order and structure."}, "notes": ["These values belong to the calculated collinear order, which may well not be the real one, and another order would have others.", "The remaining notes are on the crystal's structure and ground state.", "r²SCAN+U can choose the wrong magnetic order, or give one to a crystal that really has none.", "A U can give moments to a compound with one d electron that really has none, as it does the metal SrVO₃, and VO₂, whose ions really pair."], "structure": {"cell": {"a": 7.442, "b": 12.5, "c": 6.177, "beta": 97.9}, "sites": [["Li", "4e", 0.0571, 0.1142, 0.4581], ["Li", "4e", 0.4038, 0.2429, 0.2997], ["V", "4e", 0.2745, 0.581, 0.7527], ["P", "4e", 0.1371, 0.1426, 0.9661], ["P", "4e", 0.3299, 0.5247, 0.2624], ["O", "4e", 0.0278, 0.6428, 0.7108], ["O", "4e", 0.1209, 0.0734, 0.1625], ["O", "4e", 0.1993, 0.5366, 0.0479], ["O", "4e", 0.2135, 0.2466, 0.5171], ["O", "4e", 0.278, 0.5992, 0.436], ["O", "4e", 0.3001, 0.0944, 0.8433], ["O", "4e", 0.4006, 0.6814, 0.8382], ["O", "4e", 0.4733, 0.0322, 0.2715]], "relaxed_in": "r²SCAN+U (U = 1 eV on V)", "starting_structure": "a calculated one from the Materials Project"}, "values": {"is_altermagnet": false, "largest_spin_moment_within_a_sphere_μB": 0.73, "best_other_order_less_best_altermagnet_meV_per_magnetic_atom": -1.4}, "ground_state": {"method": "r²SCAN+U", "program": "dft", "energy_above_hull_meV_per_atom": 33, "magnetic_order": "antiferromagnetic"}, "notes_on_the_results": {"notes": ["In the calculated order, spins are opposed in all of the V–V pairs at 4.68 Å and in all at 5.20 Å. The real crystal's pattern can be another.", "It isn't an altermagnet, since an inversion takes one spin's atoms to the other's, which makes the two spins' bands the same at every k-point. Of the orders that were searched, the best altermagnet lies 1.4 meV per V higher. That compares the best order of each sort on the structure and k-points of the search's rougher runs, and so leaves out what each gains by relaxing."]}}